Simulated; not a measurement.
{"formula": "CdSb2F8", "space_group": "C2/m", "property": "electric field gradients and quadrupole couplings", "method": {"name": "r²SCAN+rVV10", "program": "dft", "known_error": "In our tests on 74 crystals, 83 quadrupole couplings of various elements lay typically 10% from the measured ones, and within 25% four times in five, though small ones can be far off."}, "notes": ["The gradients are for atoms at rest. Vzz is the tensor's principal value of largest size. A coupling is the size of eQVzz/h, for the isotope's tabulated quadrupole moment Q (Stone, IAEA, INDC(NDS)-0833, 2021). A site's number counts its element's sites in the structure's order.", "Spin–orbit coupling is left out, which can move the gradients at and beside Sb. In our tests it moved some heavy elements' by next to nothing, and Bi's in Bi₂Se₃ by over half.", "The remaining notes are on the crystal's structure and ground state.", "The gap of a halide in r²SCAN+rVV10 is typically 25 to 35% too narrow, by our tests."], "structure": {"cell": {"a": 9.566, "b": 7.117, "c": 5.14, "beta": 107.09}, "sites": [["Cd", "2a", 0, 0, 0], ["Sb", "4i", 0.3381, 0, 0.6808], ["F", "4i", 0.1358, 0, 0.7032], ["F", "4i", 0.3892, 0, 0.0824], ["F", "8j", 0.1569, 0.2077, 0.2398]], "relaxed_in": "r²SCAN+rVV10", "starting_structure": "a calculated one from the Alexandria database"}, "values": {"sites": {"Cd": {"Vzz_1e21_V_per_m2": 5.07, "asymmetry": 0.69}, "Sb": {"Vzz_1e21_V_per_m2": -32.3, "asymmetry": 0.18, "Vzz_axis": "at 34° to its shortest bond (to F)", "isotope": "121Sb", "quadrupole_coupling_size_MHz": 423, "highest_NQR_line_MHz": 126}, "F1": {"Vzz_1e21_V_per_m2": 13.5, "asymmetry": 0.05}, "F2": {"Vzz_1e21_V_per_m2": 12.0, "asymmetry": 0.23}, "F3": {"Vzz_1e21_V_per_m2": 9.34, "asymmetry": 0.54}}}, "ground_state": {"method": "r²SCAN+rVV10", "program": "dft", "energy_above_hull_meV_per_atom": 24, "magnetic_order": "none"}, "notes_on_the_results": {"notes": ["By Löwdin's projections, Sb's p orbital along the axis of Vzz holds 0.64 electrons, and the two across it 0.42 each on average. These counts move charge from anions to cations, so they compare only between sites with like neighbours, and to about 0.03 electron. In our tests such counts followed large changes of a gradient, but not always those of about 10%."]}, "run_times": {"this_property": ["r²SCAN+rVV10 single point with electric field gradients (11 atoms, 256 k-points): 9 s on 16 vCPUs (Intel Xeon).", "r²SCAN+rVV10 single point (11 atoms, 256 k-points): 10 s on 16 vCPUs (Intel Xeon).", "Together these used 5.1 vCPU-minutes."]}}